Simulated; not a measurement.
{"formula": "AlN", "space_group": "F-43m", "property": "the electronic and static permittivities, Born charges and optical vibrations at Γ", "method": {"name": "the dielectric response, starting from the crystal as relaxed in revPBE+D3", "program": "our DFT code", "run_in": "revPBE+D3", "as_run": ["Our DFT code calculated the response to a field and the vibrations at Γ by perturbation theory in revPBE+D3, for the relaxed crystal."], "by_quantity": ["birefringence: revPBE+D3, of the electrons alone, at long wavelengths; in size", "refractive index: revPBE+D3, of the electrons alone, at long wavelengths"], "in_general": "Perturbation theory gives the electronic permittivity and, except in most magnets, the Born charges. Where it can't take the ground state's functional, another stands in. Harmonic vibrations give the ions' part. Against measurements, r²SCAN's electronic permittivity was typically 5% off (HSE06's 2%), at worst 31% high or 66% low, and the top frequency 3%. Across 120 crystals, r²SCAN's static permittivity was typically 4% off below 20, and 21% above. Our DFT code gives the electrons' response and force constants. A repeat uses VASP. Our own scripts take slopes where runs give only forces or Berry phases, impose symmetry and sum rules, find the modes, and apply Gonze and Lee's formulas."}, "notes": ["Our DFT code calculated the response to a field and the vibrations at Γ by perturbation theory in revPBE+D3, for the relaxed crystal."], "values": {"electronic_permittivity": 4.57, "static_permittivity": 8.3, "refractive_index": 2.137, "birefringence": 0, "lowest_optical_vibration_at_Γ_in_cm⁻¹": 665, "highest_vibration_at_Γ_without_the_longitudinal_shift_in_cm⁻¹": 665, "highest_vibration_at_Γ_with_the_longitudinal_shift_in_cm⁻¹": 899}, "structure": {"cell": {"a": 4.361}, "sites": [["Al", "4a", 0, 0, 0], ["N", "4c", 0.25, 0.25, 0.25]], "relaxed_in": "revPBE+D3", "starting_structure": "a calculated one from the Materials Cloud three-dimensional crystals database, as copied in the data set Massive Atomic Diversity"}, "notes_on_the_results": {"notes": ["Electronic permittivity ε∞, with the ions held: 4.57. Well below the gap and above the vibrations, the mean gives a refractive index of 2.137.", "Born charges in e, as means over directions: Al +2.55, N −2.55.", "Static permittivity, with the ions free and the cell held: 8.34. The ions' part comes from the vibration at 665 cm⁻¹, whose kinetic energy is 66% N and 34% Al.", "Optical vibrations at Γ, without the longitudinal shift, in cm⁻¹: 665* (×3). Those marked * are infrared-active. With the field that a long polar wave brings, the highest frequency in any direction is 899 cm⁻¹."]}, "run_times": {"this_calculation": ["Our DFT code, revPBE+D3 DFPT Γ-point phonons, permittivity and Born charges with their ground state (2 atoms, 432 k-points, 576-point k-mesh for the field's response in a reduced basis): 5 s on 4 vCPUs (Intel Xeon)."]}}